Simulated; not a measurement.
{"formula": "LiAl5Se8", "space_group": "P-42m", "property": "electric field gradients and quadrupole couplings", "method": {"name": "r²SCAN+rVV10", "program": "dft", "known_error": "In our tests on 74 crystals, 83 quadrupole couplings of various elements lay typically 10% from the measured ones, and within 25% four times in five, though small ones can be far off."}, "notes": ["The gradients are for atoms at rest. Vzz is the tensor's principal value of largest size. A coupling is the size of eQVzz/h, for the isotope's tabulated quadrupole moment Q (Stone, IAEA, INDC(NDS)-0833, 2021). A site's number counts its element's sites in the structure's order.", "The remaining notes are on the crystal's structure and ground state.", "The gap in r²SCAN+rVV10 is typically 20 to 30% too narrow, by our tests."], "values": {"sites": {"Li": {"Vzz_1e21_V_per_m2": -0.077, "asymmetry": 0.0, "isotope": "7Li", "quadrupole_coupling_size_MHz": 0.074, "highest_NQR_line_MHz": 0.037}, "Al1": {"Vzz_1e21_V_per_m2": -0.175, "asymmetry": 0.0, "Vzz_axis": "along c", "isotope": "27Al", "quadrupole_coupling_size_MHz": 0.622, "highest_NQR_line_MHz": 0.187}, "Al2": {"Vzz_1e21_V_per_m2": -1.83, "asymmetry": 0.56, "Vzz_axis": "at right angles to c", "isotope": "27Al", "quadrupole_coupling_size_MHz": 6.5, "highest_NQR_line_MHz": 1.85}, "Se1": {"Vzz_1e21_V_per_m2": -16.1, "asymmetry": 0.17}, "Se2": {"Vzz_1e21_V_per_m2": -22.0, "asymmetry": 0.61}}}, "structure": {"cell": {"a": 5.43, "c": 11.436}, "sites": [["Li", "1a", 0, 0, 0], ["Al", "1b", 0.5, 0.5, 0.5], ["Al", "4m", 0, 0.5, 0.2524], ["Se", "4n", 0.237, 0.237, 0.3864], ["Se", "4n", 0.2601, 0.2601, 0.8668]], "relaxed_in": "r²SCAN+rVV10", "starting_structure": "a calculated one, made by putting other elements into a structure from the Materials Project or the Crystallography Open Database and relaxing it with the learned potential PET-OMat"}, "ground_state": {"method": "r²SCAN+rVV10", "program": "dft", "energy_above_hull_meV_per_atom": 12, "magnetic_order": "none"}, "notes_on_the_results": {"notes": ["By Löwdin's projections, Al1's p orbital along the axis of Vzz holds 0.56 electrons, and the two across it 0.54 each on average; Al2's p orbital along the axis of Vzz holds 0.57 electrons, and the two across it 0.54 each on average. These counts move charge from anions to cations, so they compare only between sites with like neighbours, and to about 0.03 electron. In our tests an imbalance of under 0.2 electron followed the gradient poorly."]}, "run_times": {"this_property": ["r²SCAN+rVV10 single point with electric field gradients (14 atoms, 128 k-points): 34 s on 4 vCPUs (Intel Xeon).", "r²SCAN+rVV10 single point (14 atoms, 128 k-points): 46 s on 4 vCPUs (Intel Xeon).", "Together these used 5.3 vCPU-minutes."]}}